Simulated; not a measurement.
{"formula": "MoCl3", "space_group": "C2/m", "property": "refractive index and optical absorption", "method": {"name": "r²SCAN+U+rVV10 by independent particles, moved to HSE06's gap, without excitons, local fields, phonons or spin–orbit coupling", "program": "dft", "known_error": "We have no test on magnets, and in our tests on 54 other crystals with direct gaps over 1.2 eV, it missed the refractive index measured below the gap by 3% on average."}, "notes": ["In a magnet one shift for all transitions is crude, and those within an ion's own shell, which colour many such crystals, are missing. Local fields would lower the index and the absorption most for light polarised perpendicular to its layers. In our tests on four layered semiconductors, that index less the one within the layers was 0.2 to 0.6 too high, so a large birefringence may be half the real one, and a small one many times too small or of the wrong sign.", "The onsets share the error of HSE06's gap. In our one test on a magnet of a 4d or 5d metal HSE06's gap was about 2 eV wider than the measured one, and in 44 magnetic insulators of 3d metals it missed by 0.7 eV on average.", "Coordinates of k are in the reciprocal axes of the conventional cell.", "The remaining notes are on the crystal's structure and ground state.", "r²SCAN+U+rVV10 can choose the wrong magnetic order, or give one to a crystal that really has none."], "caution": "The crystal's structure or ground state is in some doubt; see the notes after the results.", "values": {"refractive_index_at_long_wavelengths": 2.05, "electronic_permittivity": 4.19, "refractive_index_at_589_nm": 2.12, "refractive_index_at_589_nm_by_polarisation": {"perpendicular to the ab plane": 2.06, "along a": 2.15, "along b": 2.15}, "birefringence_at_long_wavelengths": 0.07, "birefringence_at_589_nm": 0.086, "abbe_number": 19, "onset_of_direct_absorption_at_1_per_μm_eV": 3.74, "onset_above_band_gap_eV": 0.17, "onset_of_direct_absorption_at_10_per_μm_eV": 3.86, "direct_absorption_at_589_nm_per_μm": 0, "efficiency_of_an_ideal_solar_cell_0.5_μm_thick_by_direct_absorption_percent": 0.5}, "structure": {"cell": {"a": 6.196, "b": 10.726, "c": 6.207, "beta": 109.05}, "sites": [["Mo", "4g", 0, 0.1664, 0], ["Cl", "4i", 0.2338, 0, 0.2421], ["Cl", "8j", 0.2503, 0.328, 0.2399]], "relaxed_in": "r²SCAN+U+rVV10 (U = 2.7 eV on Mo)", "starting_structure": "a calculated one from the Materials Project"}, "ground_state": {"method": "r²SCAN+U+rVV10", "program": "dft", "energy_above_hull_meV_per_atom": 0, "magnetic_order": "antiferromagnetic"}, "notes_on_the_results": {"notes": ["Every transition is moved down by 0.11 eV, which makes the least direct gap 3.63 eV, as in HSE06. The band gap in HSE06 is 3.57 eV, and without phonons nothing is absorbed between the two.", "The transition across r²SCAN+U+rVV10's least direct gap, at the zone-boundary point k = (0, 1, 0), is weak: its Kane energy 2|p|²/m is 0.01 eV, as a mean over polarisations. The first transition at that point whose mean Kane energy is 1 eV or more lies 1.71 eV higher.", "The polarisations' onsets lie close together: their spread, from where one reaches 1 per μm to where all do, is 0.03 eV.", "Up to 11 eV, the mean ε₂, smoothed by 0.1 eV, has 7 peaks, of which the lowest in energy and the most prominent are 1.2 at 3.9 eV, 4.6 at 5.0 eV, 7.0 at 6.1 eV and 5.5 at 6.8 eV.", "The remaining notes are on the crystal's structure and ground state.", "A U works against bonds between atoms of Mo or W, and favours moments in their place. In this crystal, atoms of Mo or W have moments, and their polyhedra share edges or faces. Not all such neighbours really bond. But if these do, their moments, their couplings and the gap may be false, and a form with shorter bonds may be more stable.", "The gap in r²SCAN+U+rVV10 may be too narrow, but a U on Mo or W can also open a gap in a crystal that is really a metal."]}, "run_times": {"this_property": ["HSE06 single point with band energies (8 atoms, 3×3×3 k-mesh, bands at 9 k-points, spin-polarised): 22 s on 16 vCPUs (AMD EPYC).", "PBEsol+U single point (8 atoms, 18 k-points, spin-polarised): 7 s on 4 vCPUs (AMD EPYC).", "HSE06 single point (8 atoms, 3×3×3 k-mesh, spin-polarised): 11 s on 16 vCPUs (AMD EPYC).", "r²SCAN+U+rVV10 single point with independent-particle optics (8 atoms, 6×6×6 k-mesh, 82 bands, k·p interpolation between the k-points, spin-polarised): 47 s on 16 vCPUs (AMD EPYC).", "r²SCAN+U+rVV10 single point with independent-particle optics (8 atoms, 6×6×6 k-mesh, 1 k-point for the optics, 29 empty bands, spin-polarised): 42 s on 16 vCPUs (AMD EPYC).", "Together these used 33 vCPU-minutes."]}}